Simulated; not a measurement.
{"formula": "Cd3ZnO4", "space_group": "Pmn2_1", "property": "point defect", "of": {"defect": "Li on Zn's site"}, "method": {"name": "DD-RSH-CAM supercell at one k-point, with the atoms held where r²SCAN left them after a search in PBEsol, and corrected for its size", "program": "VASP 6.6.1, with our DFT code for the band gap and the permittivities, and pydefect 0.10.1 for the correction", "known_error": "Four deep acceptors' levels were 0.4 to 1.2 eV deeper than measured."}, "notes": ["This Li has no valence electron left to give once the defect's charge is −1, so at +1 the further holes are on the host's atoms. Only the nearest neighbours are listed, so longer bonds may be left out.", "In our tests on nine oxides of Zn, Cd or main-group metals, DD-RSH-CAM's gap was always wider than the measured one, by 0.7 eV on average. So this gap may be too wide, and levels may lie nearer one edge or both than is given.", "The remaining notes are on the crystal's structure and ground state.", "The gap of an oxide of Zn, Cd, In or tetravalent Sn in r²SCAN is often half the real one."], "caution": "Some of these results are doubtful; see the notes after them.", "structure": {"cell": {"a": 7.052, "b": 6.117, "c": 5.57}, "sites": [["Cd", "2a", 0, 0.1581, 0], ["Cd", "4b", 0.2477, 0.3307, 0.498], ["Zn", "2a", 0, 0.8292, 0.4963], ["O", "2a", 0, 0.1361, 0.6028], ["O", "2a", 0, 0.8259, 0.1433], ["O", "4b", 0.233, 0.6771, 0.6003]], "relaxed_in": "r²SCAN", "starting_structure": "a calculated one from the Alexandria database"}, "values": {"host_band_gap_eV": 1.91, "stable_charges": [1, -1], "transition_levels": [{"charges": "+1/-1", "above_valence_band_eV": 0.93, "below_conduction_band_eV": 0.98}]}, "ground_state": {"method": "r²SCAN", "program": "our DFT code", "energy_above_hull_meV_per_atom": 62, "magnetic_order": "none"}, "notes_on_the_results": {"notes": ["Those differ slightly, which adds to the error of any difference between the runs, and can by itself fail a check.", "Charges from +1 to −1 were calculated, in a supercell of 64 atoms whose images lie 10.9 Å apart. There, at one mean-value k-point, away from Γ, VASP relaxed ten defect structures with PBEsol, and then, with r²SCAN, the best at each charge that the defect held. A relaxation stops, often at its first step in the second functional, once it is predicted to gain under 4 meV more in the first or 8 meV in the second, and that gain is counted. One that runs out of steps may have up to 50 meV left. The size correction (after Kumagai and Oba) uses a static permittivity of 10.8 to 11.8 by axis, from our DFT code's perturbation theory with r²SCAN. That functional gives this crystal a direct gap of only 0.27 eV, so the permittivity is a rough one, from a coarse k-mesh that avoids the points of high symmetry.", "VASP then ran DD-RSH-CAM on two of the defect's structures and on the perfect cell, with the atoms held. Those are the states that were stable in r²SCAN or might become so, and the hybrid hasn't tested any other charge. The valence-band top is the perfect cell's highest level, moved by r²SCAN's step from its k-point to the true top, and the gap of 1.9 eV is DD-RSH-CAM's by our DFT code. DD-RSH-CAM's share of exact exchange falls from 100% at short range to 14% at long range, which is the inverse of the crystal's electronic permittivity, and is half way between at 0.4 Å.", "As the Fermi level rises through the gap, the defect's charge goes from +1 to −1. (+1/−1) lies 0.93 eV above the valence-band top and 0.98 eV below the conduction-band bottom. It takes more than one electron at once (negative U), and there the charge 0 lies 0.83 eV higher by a hydrogen-like estimate.", "Counting from the valence-band top, the study from r²SCAN's energies, in HSE06's gap of 1.3 eV, has (+1/−1) at 0.25 eV. That puts (+1/−1) 1.05 eV below HSE06's conduction-band bottom.", "At a charge of −1, it has 4 O at 1.95 to 2.00 Å, where Zn had 4 O at 1.97 Å. At a charge of +1, it has 4 O at 1.87 to 2.01 Å, where Zn had 4 O at 1.97 Å, and lies 0.4 Å off the site, and one O atom has moved 1.2 Å off its site, and two O have formed a bond of 1.55 Å.", "At a charge of +1, DD-RSH-CAM leaves a force of 1.5 eV/Å, net of any in the perfect cell, on an atom, so that state might gain up to some tenths of an eV by relaxing."]}, "run_times": {"this_property": ["Our DFT code, r²SCAN DFPT permittivity and Born charges with their ground state (16 atoms, 160 k-points, 990-point k-mesh for the density and further k-points of its own for the field's response): 2.2 min on 16 vCPUs (AMD EPYC).", "Our DFT code, RPA@r²SCAN dielectric matrix at one q-point with its ground state (16 atoms, 2 k-points, 1,002 empty bands, 150 eV screening cutoff): 21 s on 16 vCPUs (AMD EPYC).", "Our DFT code, DD-RSH-CAM single point (16 atoms, 64 k-points): 3.0 min on 16 vCPUs (AMD EPYC).", "Our DFT code, r²SCAN single point (16 atoms, 48 k-points): 9 s on 4 vCPUs (AMD EPYC 9R45).", "Our DFT code, HSE06 single point (16 atoms, 64 k-points): 3.6 min on 16 vCPUs (AMD EPYC 7R43).", "Our DFT code, r²SCAN single point with band energies (16 atoms, 72 k-points, bands at 4 k-points): 23 s on 4 vCPUs (Intel Xeon 6975P-C).", "Our DFT code, r²SCAN DFPT permittivity and Born charges with their ground state (16 atoms, 36 k-points): 8.4 min on 4 vCPUs (AMD EPYC 9R45).", "Our DFT code, r²SCAN DFPT Γ-point phonons with their ground state (16 atoms, 36 k-points): 23 min on 16 vCPUs (AMD EPYC).", "pydefect, finite-size charge corrections, 13 runs: 2 to 3 s each on 4 vCPUs (AMD EPYC), summing to 30 s.", "Its runs, timed or not, include those on the perfect crystal, and the semilocal search for the defect's structures."]}}